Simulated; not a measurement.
{"formula": "Mg6In5Bi", "space_group": "Cmmm", "property": "plasma frequency and Fermi velocity", "method": {"name": "r²SCAN", "program": "The DFT code and BoltzTraP2 26.3.1", "known_error": "In our tests on 28 metals, its plasma frequencies missed the measured ones by 13% in the median and were mostly too high, most of all in the magnets Fe and FeSn, at 1.7 and 2.6 times the measured."}, "notes": ["BoltzTraP2 interpolated the bands from 16830 irreducible k-points. The sums over the Fermi surface are at 300 K, without spin–orbit coupling. The plasma frequency is Drude's, unscreened. All electrons are taken to have one mean free path λ, which isn't calculated. Correlations that make electrons heavier are left out."], "values": {"plasma_frequency_eV": 7.72, "rms_fermi_velocity_1e5_m_per_s": 11.9, "resistivity_times_mean_free_path_1e-16_ohm_m2": 10.2, "lowest_plasma_frequency_eV": 7.03, "highest_plasma_frequency_eV": 8.04, "resistivity_times_mean_free_path_along_best_axis_1e-16_ohm_m2": 9.42, "resistivity_times_mean_free_path_along_worst_axis_1e-16_ohm_m2": 12.0}, "structure": {"cell": {"a": 4.64, "b": 13.969, "c": 8.685}, "sites": [["Mg", "4k", 0, 0, 0.2436], ["Mg", "8n", 0, 0.3319, 0.2427], ["In", "2b", 0.5, 0, 0], ["In", "4i", 0, 0.1656, 0], ["In", "4j", 0, 0.1733, 0.5], ["Bi", "2c", 0.5, 0, 0.5]], "relaxed_in": "r²SCAN", "starting_structure": "a calculated one from the Alexandria database"}, "ground_state": {"method": "r²SCAN", "program": "dft", "energy_above_hull_meV_per_atom": 53, "magnetic_order": "none"}, "notes_on_the_results": {"notes": ["The plasma frequency is 8.04 eV along b, 8.04 along a and 7.03 along c, with a root mean square of 7.72. On their own k-mesh, these sums have 0.38 states per eV and atom at the Fermi level.", "The resistivity times λ is 9.42 × 10⁻¹⁶ Ω m² along a, 9.65 along b and 12.0 along c, with a harmonic mean of 10.2.", "The remaining notes are on the crystal's structure and ground state.", "The crystal's relaxation began in space group C2/m with 12 atoms in the primitive cell, and ended within 0.03 Å of the higher symmetry of space group Cmmm."]}, "run_times": {"this_property": ["r²SCAN single point with band energies, 23 runs (12 atoms, 144 k-points): from 5 s (bands at 60 k-points) to 2.6 min (bands at 2,103 k-points) on 16 vCPUs, summing to 21 min.", "BoltzTraP2, band interpolation and Boltzmann transport, 5 runs (12 atoms): from 9 s (7 bands, 60 irreducible k-points) to 32 s (8 bands, 2,240 irreducible k-points) on 4 vCPUs (AMD EPYC), summing to 77 s.", "BoltzTraP2, band interpolation and Boltzmann transport, 2 runs (12 atoms, 8 bands): 2.1 min (5,874 irreducible k-points) and 20 min (16,830 irreducible k-points) on 32 vCPUs (Intel Xeon).", "Together these used 17 vCPU-hours."]}}